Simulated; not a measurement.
{"formula": "Mg2Ir3PtGe4", "space_group": "P-4m2", "property": "relaxed structure and formation energy", "method": {"name": "r²SCAN", "program": "our DFT code", "known_error": "On alloys and other crystals with few anions or none in our tests, it missed measured formation enthalpies by 0.05 eV per atom and volumes by 1.5% on average. Its competing phases and elements may have used any of our builds. Put on one zero, their energies agreed within 0.13 meV per atom in nine of ten, but about one magnetic run in fifty ended in another state."}, "notes": ["A learned potential took the relaxation's first steps, and DFT finished it. No distortion of lower symmetry was looked for, except any that an order of spins or orbitals brings, so the crystal may be unstable against one.", "The values with spin–orbit coupling rest on a further run, with no atom moved. All the others leave it out. In our tests on six compounds, our DFT code and VASP differed by 0.01 eV per atom on average in the coupling's effect on the formation energy.", "The hull is built from a list of measured and predicted phases of these elements, in the same method. Most of those were relaxed by a learned potential and then loosely by DFT, which in a few left the potential's cell as it was.", "In our tests the cohesive energies of 22 transition metals missed by 0.4 eV per atom on average, and a compound carries its elements' errors in proportion.", "The states at the Fermi level are averaged over about 0.1 eV.", "A label such as Ir1 counts that element's sites, in the structure's order.", "The formation energy is relative to hcp Mg, fcc Ir, fcc Pt and diamond Ge.", "Our list of phases has no other structure of this formula, so none was compared."], "structure": {"cell": {"a": 3.977, "c": 10.776}, "sites": [["Mg", "2g", 0, 0.5, 0.2524], ["Pt", "1a", 0, 0, 0], ["Ir", "1b", 0.5, 0.5, 0], ["Ir", "2g", 0, 0.5, 0.6381], ["Ge", "1c", 0.5, 0.5, 0.5], ["Ge", "1d", 0, 0, 0.5], ["Ge", "2g", 0, 0.5, 0.8621]], "relaxed_in": "r²SCAN", "before_relaxation": {"source": "a guess, made by putting other elements into a known structure and scaling its cell", "space_group": "P-4m2", "cell": {"a": 3.972, "c": 10.79}, "sites": [["Mg", "2g", 0, 0.5, 0.2427], ["Pt", "1a", 0, 0, 0], ["Ir", "1b", 0.5, 0.5, 0], ["Ir", "2g", 0, 0.5, 0.6395], ["Ge", "1c", 0.5, 0.5, 0.5], ["Ge", "1d", 0, 0, 0.5], ["Ge", "2g", 0, 0.5, 0.8686]]}}, "values": {"formation_energy_eV_per_atom": -0.39, "energy_above_hull_meV_per_atom": 121, "cohesive_energy_eV_per_atom": 4.99, "band_gap_eV": 0.0, "states_at_fermi_level_per_eV_per_atom": 0.38, "unenhanced_sommerfeld_coefficient_mJ_per_K2_per_mol_of_atoms": 0.91, "density_g_per_cm3": 10.82, "volume_Å3_per_atom": 17.04, "magnetic_order": "none", "formation_energy_with_spin_orbit_eV_per_atom": -0.373, "band_gap_with_spin_orbit_eV": 0.0, "states_at_fermi_level_with_spin_orbit_per_eV_per_atom": 0.39, "dimensions_of_bonding": 3, "is_polar": false, "nearest_neighbours_Å": {"Ir–Ge": 2.41, "Pt–Ge": 2.48, "Mg–Ir": 3.05}, "neighbours": {"Mg": "6 Ir (4 at 3.05 and 2 at 3.37 Å), 8 Ge (4 at 3.07 and 4 at 3.33 Å) and 2 Pt at 3.37 Å", "Pt": "4 Ge at 2.48 Å, 4 Ir at 2.81 Å and 4 Mg at 3.37 Å", "Ir1": "4 Ge at 2.48 Å, 4 Pt at 2.81 Å and 4 Mg at 3.37 Å", "Ir2": "5 Ge (1 at 2.41 and 4 at 2.48 Å) and 4 Mg at 3.05 Å", "Ge1 and Ge2": "4 Ir at 2.48 Å, 4 Ge at 2.81 Å and 4 Mg at 3.33 Å [distorted cuboctahedron]", "Ge3": "3 Ir (1 at 2.41 and 2 at 2.48 Å), 2 Pt at 2.48 Å and 4 Mg at 3.07 Å"}, "shortest_distances_of_other_pairs_Å": {"Mg–Mg": 3.98, "Pt–Pt": 3.98, "Ir–Ir": 3.98}, "lowest_mixture_of_other_formulas": [{"formula": "Ir4Ge5", "space_group": "P-4c2", "share_of_atoms": 0.386, "formation_energy_eV_per_atom": -0.355, "structure_is_from": "the Materials Project"}, {"formula": "MgIrGe", "space_group": "Pnma", "share_of_atoms": 0.386, "formation_energy_eV_per_atom": -0.531, "structure_is_from": "OQMD"}, {"formula": "Mg4Pt7Ge6", "space_group": "Im-3m", "share_of_atoms": 0.162, "formation_energy_eV_per_atom": -0.669, "structure_is_by_analogy": true}, {"formula": "MgPt", "space_group": "P4/mmm", "share_of_atoms": 0.067, "formation_energy_eV_per_atom": -0.912, "structure_is_by_analogy": true}], "energy_above_that_mixture_meV_per_atom": 121}, "notes_on_the_results": {"notes": ["No lower state came from starting with parallel or opposed spins."]}, "run_times": {"relaxation_and_ground_state": ["The learned potential PET-MAD, first guess at the structure, which DFT may not use (10 atoms): 14 s on 4 vCPUs (AMD EPYC).", "Our DFT code, r²SCAN single point, 11 runs: from 12 s (10 atoms, 196 k-points, light settings) to 65 s (20 atoms, 98 k-points, spin-polarised, light settings) on 4 vCPUs (AMD EPYC), summing to 5.5 min.", "Our DFT code, r²SCAN single point (20 atoms, 100 k-points, spin-polarised, light settings): 19 s on 16 vCPUs (AMD EPYC).", "Our DFT code, r²SCAN relaxation, 2 runs (10 atoms): 12 s (256 k-points, 6 steps) and 13 s (486 k-points, 4 steps) on 16 vCPUs (AMD EPYC).", "Our DFT code, r²SCAN single point with band energies (10 atoms, 256 k-points, bands at 126 k-points): 11 s on 16 vCPUs (AMD EPYC).", "Our DFT code, r²SCAN single point with density of states (10 atoms, 150 k-points, 1,200-point k-mesh for the density of states): 33 s on 4 vCPUs (AMD EPYC).", "Our DFT code, r²SCAN+SOC single point with density of states (10 atoms, 150 k-points, 1,200-point k-mesh for the density of states): 33 s on 16 vCPUs (AMD EPYC).", "Together these used 48 vCPU-minutes."]}}